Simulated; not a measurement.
{"film": "amorphous Si₂N₂O", "guest": "Pb", "charge": "0", "method": "Plane-wave PAW DFT in our DFT code, at Γ, in fixed periodic cells with one added atom of the guest. Many starts were proposed by a learned potential, and r²SCAN found every structure here, with a cutoff of 330 eV, coarse grids and a held total spin. Energies are single points at those structures, with a free spin and the program's search for lower electronic states, in r²SCAN, r²SCAN+rVV10 and PBEsol at 570 eV, and in HSE06 and DD-PBE0 at 510 eV. (The cutoffs are smooth, and the program's warnings quote their upper ends, 10% higher.) Another method may prefer another site, spin or path than r²SCAN's. DD-PBE0 is PBE0 with 1/ε∞ of exact exchange, here 0.3. A full shell with a wide gap was tested for a magnetic state only in r²SCAN. There is no spin–orbit coupling, and no thermal or zero-point term. A cell's highest filled and lowest empty Kohn–Sham levels are given where they lie at the guest, shifted for its images, which can put them outside the gap.", "cells": "The film is modelled by 6 periodic cells, with no surface, which were chosen from 32 for a low energy, a wide gap and few dangling bonds. First the learned potential PET-MAD-S 1.6 quenched 1 from the melt at a median rate of about 60 K/ps, with springs to keep hot anions from pairing; learned NEP potentials quenched 5 from the melt at a median rate of about 4 K/ps and a chosen density, with springs against gas molecules, and the learned PET-MAD-S 1.6 annealed those. r²SCAN, in an earlier build of our DFT code, then aged each by keeping whichever of over 100 local disturbances lowered it, and r²SCAN+rVV10 relaxed it to zero stress. This record uses 3 of them.", "check_against_measurements": "This film and charge haven't been checked. In the method's main check, which it missed, singly charged ions' barriers in SiO₂ and As₂Se₃ were about a quarter too low. Six looser comparisons were from 56% too low to 31% too high, and four disputed or doubtful measurements were missed by factors of 2 to 9.", "known_errors": "Cells' barriers scatter by a median 21% of their mean. A missed chain leaves a barrier too high, and a missed site too low. Searched twice as hard from another seed, 11 barriers under 2.8 eV moved by a mean of 7% (37% at worst). Higher ones are usually too high: 11 moved by a mean of 12% (39% at worst), mostly downwards. The RPA, at r²SCAN's structures, differed from 113 full shells' barriers by a mean of 4%, and VASP's r²SCAN from 14 barriers by 1%. In cells four times as large, 9 barriers at charge +1 moved by a mean of 1.4%, and 3 other saddles weren't found again. Real films have rarer and deeper traps, and other defects, than a few small cells do.", "film_alone": {"atoms_in_a_cell": {"N": 44, "O": 22, "Si": 44}, "density_g_per_cm3": 2.84, "r²SCAN_permittivity_at_Γ_as_a_median_of_three_cells": {"static": 6.3, "optical": 3.3}, "gap_at_Γ_eV": {"r²SCAN": 3.74, "r²SCAN+rVV10": 3.68, "PBEsol": 3.19, "HSE06": 4.68, "DD-PBE0": 5.89}, "flaws_summed_over_these_cells": {"O with 3 bonds": 1, "Si with 5 bonds": 1, "N with 4 bonds": 1, "N with 2 bonds": 1}}, "definitions": "A cell's barrier is the highest top on the lowest chain of hops found that takes the guest from its lowest site to a site at least 10 Å away, and counts from the lowest site. The search, in r²SCAN, pulled the guest from the low sites in many directions, ran elastic bands between some of them, converged the saddles that mattered, and relaxed to both sides of each. The other methods were run only at the first site and r²SCAN's one or two highest tops, so they can miss their own highest. It's that atom's own barrier, with no field and no other defect. The charge is the whole cell's, and the barrier has no correction for its images. The film's strain energy is that of its atoms as they stand, with the guest taken away, over the untouched film. Its lasting change compares the last site with the first, each emptied and relaxed. Two of the film's atoms count as bonded up to 0.33 Å over their covalent radii's sum, unless both are Si, Ge, B or P and they share two or more N, O or C neighbours. A bond is listed as broken or made only if their distance also changes by over 0.5 Å, and a metal's contacts with metals, Si or Ge aren't listed.", "this_charge's_mean_energy_over_the_stablest_at_mid-gap_eV": {"r²SCAN": 0.0, "HSE06": 0.0}, "mean_barrier_eV": {"r²SCAN": 5.09, "r²SCAN+rVV10": 5.1, "PBEsol": 4.65, "HSE06": 5.1, "DD-PBE0": 5.15}, "methods_spread_percent_of_r²SCAN's": 10, "methods_agree_on_the_cells'_order": true, "rates": {"about": "log₁₀ of the rate a second of such a move, from each method's mean barrier, with an assumed prefactor of 10¹³ a second, no field, and the film and the charge unchanged. An error of 0.2 eV is 1.5 powers of ten at 400 °C.", "100 °C": {"r²SCAN": -55.7, "r²SCAN+rVV10": -55.9, "PBEsol": -49.8, "HSE06": -55.9, "DD-PBE0": -56.6, "r²SCAN's_slowest_and_fastest_cells": [-65.7, -40.5]}, "400 °C": {"r²SCAN": -25.1, "r²SCAN+rVV10": -25.2, "PBEsol": -21.8, "HSE06": -25.2, "DD-PBE0": -25.6, "r²SCAN's_slowest_and_fastest_cells": [-30.6, -16.7]}}, "by_cell": {"cell 1": {"search": "11 paths that a learned potential proposed, 283 pulls and 11 bands met 72 sites and 41 converged saddles, in 9,777 force calls, of which the last 4,856 gained little or nothing.", "barrier_eV": {"r²SCAN": 3.96, "r²SCAN+rVV10": 4.01, "PBEsol": 3.56, "HSE06": 3.8, "DD-PBE0": 3.8}, "r²SCAN": {"lowest_site": {"film's_bonds_changed": "none", "neighbours_Å": "O 2.33, O 2.57, Si 2.71", "guest's_Bader_charge_e": 0.93, "cell's_moment_μB": 0, "highest_filled_level": {"over_the_film's_valence_edge_eV": 1.6, "share_on_the_guest": 0.3}, "lowest_empty_level": {"over_the_film's_valence_edge_eV": 3.89, "share_on_the_guest": 0.47}, "film's_strain_energy_eV": 2.71, "atoms_within_3.6_Å_of_the_guest_xyz": "O -1.57 1.59 0.65; O 0.04 2.24 -1.26; Si -0.29 1.83 1.98; O 0.65 -2.28 -1.73; O -0.82 -2.54 1.73; Si 0.78 3.10 -0.04; N -3.10 -0.52 0.70; N 2.30 2.34 0.14; Si -3.11 1.19 0.68; N -2.10 -2.63 -0.74; N -2.71 -0.45 -2.10"}, "highest_top": {"distance_from_the_lowest_site_Å": 4.1, "film's_bonds_changed_since_then": {"broken": {"Si–N": 1}}, "neighbours_Å": "N 2.30, Si 2.49, N 2.50, O 2.53", "guest's_Bader_charge_e": 0.8, "cell's_moment_μB": 0, "highest_filled_level": {"over_the_film's_valence_edge_eV": 1.39, "share_on_the_guest": 0.25}, "lowest_empty_level": {"over_the_film's_valence_edge_eV": 2.85, "share_on_the_guest": 0.33}, "film's_strain_energy_eV": 4.96, "atoms_within_3.6_Å_of_the_guest_xyz": "N -2.11 -0.86 0.32; Si -1.08 0.68 -2.14; N 2.19 0.36 -1.15; O -0.26 -0.56 2.45; Si -1.69 -1.22 1.91; N 0.20 1.84 -2.21; Si 1.21 -1.32 2.31; Si 1.67 2.06 -1.26; O 1.72 2.49 0.35; N 1.39 -2.57 1.06; Si -3.08 0.43 -0.01; Si 3.10 -0.13 0.29; N -2.40 1.53 -1.29; N 2.62 -0.46 1.92; Si 1.86 -0.69 -2.67"}, "hops": [{"top_eV": 1.26, "neighbours_at_the_top_Å": "O 2.45, O 2.48, O 2.53", "next_site_eV": 1.13, "neighbours_there_Å": "O 2.41, O 2.43, O 2.60, O 2.71", "guest_moves_Å": 1.1, "film's_largest_move_Å": 1.0}, {"top_eV": 3.96, "neighbours_at_the_top_Å": "N 2.30, Si 2.49, N 2.50, O 2.53", "next_site_eV": 0.8, "neighbours_there_Å": "N 2.20, Si 2.64, Si 3.13", "guest_moves_Å": 5.1, "film's_largest_move_Å": 1.0, "lesser_sites_passed": 1}, {"top_eV": 3.37, "neighbours_at_the_top_Å": "N 2.17, O 2.54, O 2.68, Si 2.73", "next_site_eV": 2.6, "neighbours_there_Å": "N 2.17, O 2.36, O 2.68, Si 2.85", "guest_moves_Å": 1.3, "film's_largest_move_Å": 2.1}, {"top_eV": 3.81, "neighbours_at_the_top_Å": "Si 2.47, O 2.56, O 2.65, Si 2.97", "next_site_eV": 0.7, "neighbours_there_Å": "N 2.35, Si 2.68", "guest_moves_Å": 3.8, "film's_largest_move_Å": 0.8}, {"top_eV": 2.42, "neighbours_at_the_top_Å": "O 2.45, O 2.58, N 2.69", "next_site_eV": 0.0, "neighbours_there_Å": "O 2.33, O 2.57, Si 2.71", "guest_moves_Å": 4.6, "film's_largest_move_Å": 1.2, "lesser_sites_passed": 1}], "film's_bonds_changed_at_the_end": "none", "lasting_change_in_the_film_eV": 0.0}}, "cell 2": {"search": "7 paths that a learned potential proposed, 283 pulls (94 of them drawing together atoms of the film that had lost a bond) and 9 bands met 110 sites and 39 converged saddles, in 12,073 force calls, of which the last 7,453 gained little or nothing.", "barrier_eV": {"r²SCAN+rVV10": 5.52, "PBEsol": 4.96, "HSE06": 5.4, "DD-PBE0": 5.48}, "r²SCAN": {"lowest_site": {"film's_bonds_changed": {"broken": {"Si–N": 1, "Si–O": 3}, "made": {"Si–N": 1, "Si–Si": 1}}, "neighbours_Å": "O 2.18, N 2.33, O 2.40", "cell's_moment_μB": 0, "film's_strain_energy_eV": 5.84, "atoms_within_3.6_Å_of_the_guest_xyz": "O -0.30 -1.54 1.52; N 1.80 -1.36 -0.61; O -0.26 -0.18 -2.38; N -1.44 2.55 -0.35; O 1.88 2.34 0.59; N 2.20 1.20 -1.81; Si 2.57 -0.52 -1.78; N -2.98 0.08 -1.18; O 2.51 -0.86 1.92; N 0.01 2.40 2.32; Si 2.87 -1.78 0.63; Si -2.91 1.75 -0.83; Si -1.16 3.09 1.26; Si 0.31 -1.30 -3.30"}, "highest_top": {"distance_from_the_lowest_site_Å": 4.7, "film's_bonds_changed_since_then": {"broken": {"Si–N": 2, "Si–Si": 1}, "made": {"Si–N": 2, "Si–O": 2, "Si–Si": 1}}, "neighbours_Å": "N 2.15, O 2.34, N 2.60, O 2.63", "guest's_Bader_charge_e": 1.26, "cell's_moment_μB": 0, "lowest_empty_level": {"over_the_film's_valence_edge_eV": 2.98, "share_on_the_guest": 0.46}, "film's_strain_energy_eV": 7.18, "atoms_within_3.6_Å_of_the_guest_xyz": "N 0.46 -2.06 -0.44; O 2.22 0.00 0.74; N 1.56 1.48 -1.46; O -2.41 0.82 0.67; O -1.89 -1.66 1.05; O -0.58 2.66 -0.52; Si -0.68 -2.71 0.59; Si 2.55 1.45 0.01; Si -1.73 2.34 0.61; Si -2.60 -0.40 1.79; Si 2.01 0.31 -2.58; Si 2.06 -2.45 -0.84; N -1.54 0.04 2.99; Si 0.49 2.89 -1.71; N 2.52 -1.20 -1.99; N -1.11 2.57 2.20"}, "hops": [{"neighbours_at_the_top_Å": "N 2.15, O 2.34, N 2.60, O 2.63", "next_site_eV": 3.65, "neighbours_there_Å": "N 2.26, N 2.28, N 2.42, O 2.47, Si 2.66", "guest_moves_Å": 7.6, "film's_largest_move_Å": 1.2, "lesser_sites_passed": 5}, {"top_eV": 4.39, "neighbours_at_the_top_Å": "N 2.39, O 2.45, Si 2.64, N 2.67", "next_site_eV": 2.76, "neighbours_there_Å": "O 2.35, N 2.43, Si 2.57, Si 2.60, N 2.67", "guest_moves_Å": 1.4, "film's_largest_move_Å": 1.5, "lesser_sites_passed": 4}, {"top_eV": 4.94, "neighbours_at_the_top_Å": "N 2.43, O 2.46, Si 2.50, O 2.58, O 2.61", "next_site_eV": 2.45, "neighbours_there_Å": "N 2.33, O 2.54, Si 2.57, N 2.63, O 2.63", "guest_moves_Å": 3.9, "film's_largest_move_Å": 0.6, "lesser_sites_passed": 1}, {"top_eV": 4.13, "neighbours_at_the_top_Å": "N 2.40, O 2.42, O 2.50, Si 2.60, N 2.76", "next_site_eV": 2.61, "neighbours_there_Å": "N 2.46, O 2.46, O 2.47, Si 2.62", "guest_moves_Å": 0.6, "film's_largest_move_Å": 1.3}, {"top_eV": 5.46, "neighbours_at_the_top_Å": "N 2.30, Si 2.39, Si 2.40, N 2.53, O 2.65", "next_site_eV": 1.34, "neighbours_there_Å": "O 2.54, N 2.67, N 2.75, Si 2.75", "guest_moves_Å": 3.8, "film's_largest_move_Å": 0.3, "lesser_sites_passed": 1}, {"top_eV": 4.61, "neighbours_at_the_top_Å": "O 2.42, N 2.42, Si 2.48, O 2.54", "next_site_eV": 3.67, "neighbours_there_Å": "N 2.45, O 2.55, Si 2.61, N 2.72", "guest_moves_Å": 4.6, "film's_largest_move_Å": 1.4, "lesser_sites_passed": 2}], "film's_bonds_changed_at_the_end": {"broken": {"Si–N": 2, "Si–Si": 1}, "made": {"Si–N": 1, "Si–O": 3}}, "lasting_change_in_the_film_eV": 0.26}}, "cell 3": {"search": "5 paths that a learned potential proposed, 641 pulls (220 of them drawing together atoms of the film that had lost a bond) and 10 bands met 169 sites and 52 converged saddles, in 20,646 force calls, of which the last 7,534 gained little or nothing.", "barrier_eV": {"r²SCAN": 5.83, "r²SCAN+rVV10": 5.77, "PBEsol": 5.42, "HSE06": 6.09, "DD-PBE0": 6.18}, "r²SCAN": {"lowest_site": {"film's_bonds_changed": {"broken": {"Si–N": 4, "Si–O": 1}, "made": {"Si–N": 3, "Si–O": 1, "Si–Si": 1}}, "neighbours_Å": "N 2.37, N 2.40, N 2.42, N 2.66, N 2.70", "guest's_Bader_charge_e": 1.22, "cell's_moment_μB": 0, "highest_filled_level": {"over_the_film's_valence_edge_eV": -0.8, "share_on_the_guest": 0.05}, "film's_strain_energy_eV": 5.0, "atoms_within_3.6_Å_of_the_guest_xyz": "N -1.03 1.16 -1.80; N 1.23 2.05 -0.10; N 1.59 -0.85 -1.61; N -0.62 1.00 2.38; N -2.59 0.67 0.33; Si -2.15 1.89 -0.84; Si -2.26 0.93 2.00; N 0.89 -1.52 2.69; Si 1.09 0.23 -3.03; Si 3.13 -0.81 -0.73; Si 0.33 3.40 0.36; O 1.51 -3.10 0.15; Si 0.28 -0.10 3.45; Si 1.86 -2.46 1.61; Si 2.88 1.99 0.23; N -1.38 3.23 0.03; Si 1.05 -2.17 -2.60; N 3.13 -1.36 0.97"}, "highest_top": {"distance_from_the_lowest_site_Å": 5.2, "film's_bonds_changed_since_then": {"broken": {"Si–N": 3}, "made": {"Si–N": 4, "Si–O": 1}}, "neighbours_Å": "O 2.37, O 2.37, O 2.49, O 2.63", "guest's_Bader_charge_e": 1.25, "cell's_moment_μB": 0.0, "guest's_Hirshfeld_moment_μB": 0.18, "film's_strain_energy_eV": 6.06, "atoms_within_3.6_Å_of_the_guest_xyz": "O 0.73 -2.09 -0.85; O -1.86 1.35 -0.58; O 1.46 1.74 1.02; O 1.50 -0.60 2.07; O -2.62 -0.88 0.15; N -0.78 -0.16 -2.78; N 2.07 -0.27 -2.09; Si -2.81 0.76 0.64; N -0.70 -2.18 1.91; Si 1.26 2.67 -0.46; Si 2.47 0.61 1.57; N -2.04 0.58 2.13; Si -2.07 0.90 -2.18; Si 2.15 -1.92 -1.66; Si 0.86 0.27 -3.21; Si 0.87 -2.00 2.59; N 3.39 0.07 0.27; Si -2.03 -1.21 2.45; Si 3.23 0.74 -1.31"}, "hops": [{"top_eV": 3.86, "neighbours_at_the_top_Å": "N 2.09, N 2.31, O 2.42", "next_site_eV": 0.04, "neighbours_there_Å": "O 2.14, N 2.34, O 2.48", "guest_moves_Å": 4.6, "film's_largest_move_Å": 1.5, "lesser_sites_passed": 2}, {"top_eV": 3.19, "neighbours_at_the_top_Å": "O 2.29, O 2.44, N 2.50, N 2.55, O 2.61", "next_site_eV": 2.12, "neighbours_there_Å": "N 2.44, N 2.50, O 2.57, O 2.61, Si 2.63", "guest_moves_Å": 1.4, "film's_largest_move_Å": 2.0, "lesser_sites_passed": 2}, {"top_eV": 4.97, "neighbours_at_the_top_Å": "O 2.27, O 2.33, O 2.59, Si 2.70, N 2.76", "next_site_eV": 0.89, "neighbours_there_Å": "N 2.64, O 2.65, Si 2.78", "guest_moves_Å": 6.3, "film's_largest_move_Å": 1.4, "lesser_sites_passed": 11}, {"top_eV": 5.83, "neighbours_at_the_top_Å": "O 2.37, O 2.37, O 2.49, O 2.63", "next_site_eV": 2.75, "neighbours_there_Å": "O 2.37, O 2.48, O 2.61, N 2.62, N 2.67, O 2.70", "guest_moves_Å": 4.7, "film's_largest_move_Å": 2.0, "lesser_sites_passed": 4}, {"top_eV": 5.49, "neighbours_at_the_top_Å": "O 2.23, O 2.37, O 2.39, O 2.60, N 2.62, O 2.69, N 2.70", "next_site_eV": 3.34, "neighbours_there_Å": "O 2.19, O 2.23, O 2.39, N 2.63, N 2.68", "guest_moves_Å": 0.6, "film's_largest_move_Å": 2.5, "lesser_sites_passed": 2}, {"top_eV": 4.63, "neighbours_at_the_top_Å": "O 2.17, N 2.31, O 2.40, N 2.58", "next_site_eV": 0.8, "neighbours_there_Å": "O 2.13, N 2.31, O 2.55", "guest_moves_Å": 3.3, "film's_largest_move_Å": 0.6}], "film's_bonds_changed_at_the_end": {"broken": {"Si–N": 1, "Si–O": 1}, "made": {"Si–N": 2}}, "lasting_change_in_the_film_eV": 0.16}}}, "doubts": ["Some of these results are doubtful; see the notes after them."], "notes_on_the_results": {"doubts": ["At the lowest site in cell 2, the guest binds to or undoes a flaw of the cell's own (O with 3 bonds, Si with 5 bonds), which may hold some of the charge, and may be rarer in a real film.", "At the highest top in cell 3, the state in r²SCAN, r²SCAN+rVV10, PBEsol, HSE06 and DD-PBE0 has opposite spins on different atoms, but the structure was found without spin.", "At the highest top in cell 3, the program questions the state or energy in r²SCAN+rVV10, PBEsol, HSE06 and DD-PBE0 (unconfirmed_state).", "At the lowest site in cell 3, the guest binds to or undoes a flaw of the cell's own (N with 2 bonds, N with 4 bonds), which may hold some of the charge, and may be rarer in a real film."]}, "run_times": ["further relaxations at one charge, in r²SCAN at the searches' cutoff, in our DFT code, 3 runs (111 atoms): 48 to 58 s each on one H100.", "a stretch of the search for hops, in r²SCAN at the searches' cutoff, in our DFT code, 6 runs (111 atoms): 336 to 1,814 s each on one H100.", "searches for saddles and their ends with a learned potential, and not DFT, 6 runs (111 atoms): 152 to 242 s each on one shared H100.", "saddles from proposed paths, in r²SCAN at the searches' cutoff, in our DFT code, 3 runs (111 atoms): 73 to 242 s each on one H100.", "single points in r²SCAN, with the search for lower states, in our DFT code, 11 runs (110 to 111 atoms): 73 to 684 s each on 8 vCPUs (AMD EPYC 9755).", "single points in r²SCAN, then r²SCAN+rVV10, then PBEsol, with the search for lower states, in our DFT code, 8 runs (111 atoms): 120 to 562 s each on 8 vCPUs (AMD EPYC 9755).", "single points in HSE06, then DD-PBE0, with the search for lower states, in our DFT code, 8 runs (111 atoms): 24 to 58 s each on one H100.", "relaxations of the film with the guest taken out, in r²SCAN at the searches' cutoff, in our DFT code, 3 runs (110 atoms): 258 to 378 s each on 4 vCPUs (AMD EPYC 9755)."]}